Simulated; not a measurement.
{"material": "AlN with Zn on 4.17% of the cation sites and Hf on 4.17% of the cation sites, stress-free", "wanted": "its permittivity, stiffness and piezoelectric constants", "series": ["AlN with 2 X on cation sites and 2 Hf on cation sites, in a cell of 48 formula units, stress-free: the element X changes", "AlN with 2 Zn on cation sites and 2 X on cation sites, in a cell of 48 formula units, stress-free: the element X changes", "Wurtzites with 2 Zn on cation sites and 2 Hf on cation sites, in a cell of 48 formula units, stress-free: the host changes", "AlN with n Zn on cation sites and n Hf on cation sites, in a cell of 48 formula units, stress-free: the number n changes"], "method": "Plane-wave PAW DFT in our DFT code, at 0 K, in a neutral periodic cell of 48 formula units, Al44Zn2Hf2N48, with a smooth cutoff centred at 570 eV (510 in HSE06). Structures were searched with the learned potential PET-MAD, and relaxed on the forces of r²SCAN+rVV10. The cations are in one fixed quasi-random arrangement. The cell's a and c are relaxed, and it keeps its hexagonal shape. Values in r²SCAN, PBEsol, LDA and HSE06 are each relaxed again in that functional, on its own lattice. Gaps are between the last filled and the first empty level on four k-points that include Γ, after a search for lower electronic states. Optical permittivities and Born charges are by perturbation theory, on k-points that our DFT code refines. The ions' harmonic response, the stiffness and the Berry phases are by finite differences on the k-point (¼, ¼, ¼), and in HSE06 on those four points.", "definitions": "Permittivities are relative and at fixed strain, stiffnesses are at fixed field, and piezoelectric constants are the proper ones. All are those of one domain, with no part from moving walls, hopping defects or a change of phase. Axis 3 is c, from a cation to the anion that it bonds along c, and the tensors are averaged about it. d33f = e33/C33 and e31f = e31 − e33·C13/C33 are a clamped film's, kt² = e33²/(e33² + ε₀·ε33·C33), and the sound speed is the longitudinal one at open circuit. The effective polar frequency is that at which one vibration with all the Born charges' strength would give the ions' part of the permittivity. The shifts are means along axis 3, for a field or a strain along it, and linearity is tested only there. Coordinations are Hoppe's effective ones.", "known_errors": ["Mean errors of r²SCAN+rVV10 against measurements at room temperature, with marks that were set beforehand: undoped wurtzites' stiffness, 5% on 15 values (mark 10%); undoped wurtzites' piezoelectric constants, 17% on 6 values (mark 20%); undoped wurtzites' static permittivity, 8% on 5 values (mark 15%); AlScN's stiffness, 5% on 14 values (mark 10%) and 8% on 6 changes with doping (mark 50%); AlScN's piezoelectric constants e, 10% on 11 values (mark 20%) and 22% on 2 changes with doping (mark 50%); AlScN's piezoelectric constants d, 13% on 7 values (mark 30%); d33 in wurtzite alloys other than AlScN, 57% on 4 values (mark 30%), which misses; their gain in d33, 37% on 6 changes with doping (mark 50%); AlN alloys' coupling, 36% on 7 values (mark 30%) and 65% on 2 changes with doping (mark 50%), which misses; AlN alloys' sound speed, 6% on 5 values (mark 7%) and 20% on 3 changes with doping (mark 50%); AlN alloys' static permittivity, 19% on 8 values (mark 20%); wurtzites' optical permittivity, 12% on 11 values (mark 10%) and 37% on 5 changes with doping (mark 50%), which misses.", "For AlN and its alloys alone, the sizes were off by these amounts: static permittivity −35 to +15% (9 values); constants e −13 to +24% (14 values); constants d −22 to +28% (9 values); coupling −4 to +94% (7 values); stiffness −16 to +14% (19 values); optical permittivity −6 to −3% (3 values).", "Most alloys' measured values are films' or resonators', and laboratories differ by up to about half, so that error may not all be the method's. Strained films, GaN's piezoelectric constants and hosts other than AlN, GaN and ZnO weren't checked against measurements.", "Against denser k-meshes, in three alloys, the semilocal permittivities, stiffnesses and e33 moved by 0.2% at most, and the shears' e by under 2%.", "In 8 polar cells VASP, along our DFT code's patterns of shifts, differed on average by 12.6% in the ions' part of ε33, 1.2% in e33 and 0.3% in C33.", "In 12 nitride alloys, the standard deviation between two or three quasi-random arrangements was 0 to 8% in e33, 1 to 12% in d33f and 0 to 5% in ε33."], "phases": {"wurtzite": {"static_permittivity_33": {"r²SCAN+rVV10": 9.84, "r²SCAN": 9.86, "PBEsol": 10.53, "LDA": 10.25, "HSE06": 9.85}, "static_permittivity_11": {"r²SCAN+rVV10": 8.12, "r²SCAN": 8.14, "PBEsol": 8.64, "LDA": 8.44, "HSE06": 8.07}, "optical_permittivity_33": {"r²SCAN+rVV10": 4.61, "r²SCAN": 4.59, "PBEsol": 5.03, "LDA": 4.93, "HSE06": 4.5}, "optical_permittivity_11": {"r²SCAN+rVV10": 4.39, "r²SCAN": 4.37, "PBEsol": 4.76, "LDA": 4.67, "HSE06": 4.29}, "e33_C_per_m2": {"r²SCAN+rVV10": 1.63, "r²SCAN": 1.58, "PBEsol": 1.7, "LDA": 1.77, "HSE06": 1.66}, "e31_C_per_m2": {"r²SCAN+rVV10": -0.61, "r²SCAN": -0.59, "PBEsol": -0.65, "LDA": -0.68, "HSE06": -0.62}, "e15_C_per_m2": {"r²SCAN+rVV10": -0.31, "r²SCAN": -0.3, "PBEsol": -0.34, "LDA": -0.36, "HSE06": -0.32}, "d33_pm_per_V": {"r²SCAN+rVV10": 6.3, "r²SCAN": 6.0, "PBEsol": 7.3, "LDA": 7.3, "HSE06": 6.5}, "d31_pm_per_V": {"r²SCAN+rVV10": -2.5, "r²SCAN": -2.4, "PBEsol": -3.0, "LDA": -3.0, "HSE06": -2.6}, "d15_pm_per_V": {"r²SCAN+rVV10": -2.8, "r²SCAN": -2.6, "PBEsol": -3.3, "LDA": -3.3, "HSE06": -2.8}, "d33f_pm_per_V": {"r²SCAN+rVV10": 4.63, "r²SCAN": 4.48, "PBEsol": 5.25, "LDA": 5.21, "HSE06": 4.78}, "e31f_C_per_m2": {"r²SCAN+rVV10": -1.14, "r²SCAN": -1.09, "PBEsol": -1.24, "LDA": -1.3, "HSE06": -1.17}, "thickness_coupling_kt2_percent": {"r²SCAN+rVV10": 8.0, "r²SCAN": 7.5, "PBEsol": 8.8, "LDA": 9.2, "HSE06": 8.4}, "C33_GPa": {"r²SCAN+rVV10": 353, "r²SCAN": 352, "PBEsol": 325, "LDA": 340, "HSE06": 348}, "C11_GPa": {"r²SCAN+rVV10": 384, "r²SCAN": 383, "PBEsol": 357, "LDA": 374, "HSE06": 383}, "C12_GPa": {"r²SCAN+rVV10": 142, "r²SCAN": 139, "PBEsol": 137, "LDA": 146, "HSE06": 142}, "C13_GPa": {"r²SCAN+rVV10": 114, "r²SCAN": 111, "PBEsol": 113, "LDA": 119, "HSE06": 115}, "C44_GPa": {"r²SCAN+rVV10": 114, "r²SCAN": 115, "PBEsol": 104, "LDA": 108, "HSE06": 115}, "sound_speed_along_c_km_per_s": {"r²SCAN+rVV10": 10.0, "r²SCAN": 9.99, "PBEsol": 9.67, "LDA": 9.8, "HSE06": 9.96}, "gap_eV": {"r²SCAN+rVV10": 4.21, "r²SCAN": 4.22, "PBEsol": 3.54, "LDA": 3.74, "HSE06": 5.0}, "lattice_constants_A": {"r²SCAN+rVV10": [3.131, 4.995], "r²SCAN": [3.135, 5.003], "PBEsol": [3.139, 5.004], "LDA": [3.114, 4.963], "HSE06": [3.133, 4.991]}, "what_explains_them_in_r²SCAN+rVV10": {"c_over_a": 1.596, "mean_u": 0.3826, "least_and_most_buckling_of_a_column_A": [0.5, 0.62], "volume_per_cation_site_A3": 21.2, "density_g_per_cm3": 3.83, "by_element": {"Al": {"coordination": 4.0, "bond_A": 1.892, "bader_charge_e": 2.5, "born_charge_11_33_e": [2.56, 2.71], "shift_against_N_pm_per_MV_per_cm": 0.22, "shift_against_N_pm_per_percent_of_strain": 0.94}, "Zn": {"coordination": 4.0, "bond_A": 2.028, "bader_charge_e": 1.09, "born_charge_11_33_e": [1.77, 1.86], "shift_against_N_pm_per_MV_per_cm": 0.22, "shift_against_N_pm_per_percent_of_strain": 1.19}, "Hf": {"coordination": 4.0, "bond_A": 2.03, "bader_charge_e": 2.34, "born_charge_11_33_e": [3.4, 3.99], "shift_against_N_pm_per_MV_per_cm": 0.33, "shift_against_N_pm_per_percent_of_strain": 2.34}, "N": {"coordination": 3.9, "bond_A": 1.9, "bader_charge_e": -2.43, "born_charge_11_33_e": [-2.56, -2.73]}}, "largest_shear_stress_that_the_held_shape_leaves_GPa": 0.2, "effective_polar_frequency_11_33_per_cm": [658, 592], "ions'_part_of_the_permittivity_33": {"linear": 5.23, "between fields of ±1 MV/cm": 5.23}, "with_the_ions_clamped": {"e33_C_per_m2": -0.48, "C33_GPa": 458}, "ions'_part_of_e33_C_per_m2": {"linear": 2.11, "between strains of ±0.5%": 2.11}}}}, "changes": {"from": "AlN, stress-free", "the wurtzite phase's static permittivity along c": {"r²SCAN+rVV10": 0.69, "r²SCAN": 0.69, "PBEsol": 0.74, "LDA": 0.72, "HSE06": 0.7, "methods_agree_on_the_sign": "yes"}, "the wurtzite phase's e33, in C/m²": {"r²SCAN+rVV10": 0.12, "r²SCAN": 0.12, "PBEsol": 0.11, "LDA": 0.13, "HSE06": 0.13, "methods_agree_on_the_sign": "yes"}, "the wurtzite phase's d33 with its plane clamped, in pm/V": {"r²SCAN+rVV10": 0.71, "r²SCAN": 0.67, "PBEsol": 0.77, "LDA": 0.78, "HSE06": 0.76, "methods_agree_on_the_sign": "yes"}, "the wurtzite phase's thickness coupling kt², in %": {"r²SCAN+rVV10": 1.2, "r²SCAN": 1.1, "PBEsol": 1.2, "LDA": 1.3, "HSE06": 1.3, "methods_agree_on_the_sign": "yes"}, "the wurtzite phase's C33, in GPa": {"r²SCAN+rVV10": -31, "r²SCAN": -32, "PBEsol": -29, "LDA": -31, "HSE06": -33, "methods_agree_on_the_sign": "yes"}}, "r²SCAN+rVV10_structure_of_the_wurtzite_phase": {"cell_A": [[9.392, 0.0, 0.0], [0.0, 10.845, 0.0], [0.0, 0.0, 9.991]], "fractional_positions": {"Al": "0.0002 0.0013 0.9995; 0.1666 0.2494 0.9991; 0.0012 0.1663 0.2499; 0.1620 0.4142 0.2459; 0.0001 0.9996 0.5003; 0.1645 0.2454 0.5006; 0.0000 0.1667 0.7495; 0.1638 0.4156 0.7541; 0.9987 0.5002 0.9995; 0.1649 0.7511 0.9997; 0.0047 0.6668 0.2517; 0.1657 0.9185 0.2502; 0.9950 0.4991 0.5026; 0.1631 0.7561 0.5016; 0.0006 0.6661 0.7498; 0.1661 0.9183 0.7515; 0.3323 0.0012 0.9976; 0.4995 0.2483 0.9997; 0.3317 0.1669 0.2502; 0.5023 0.4083 0.2437; 0.5031 0.2431 0.5001; 0.3340 0.1655 0.7498; 0.3331 0.4999 0.0027; 0.4964 0.7531 0.9945; 0.3279 0.6715 0.2470; 0.4972 0.9231 0.2509; 0.5006 0.7574 0.5056; 0.3306 0.6697 0.7533; 0.4992 0.9197 0.7510; 0.6672 0.0006 0.9992; 0.8335 0.2487 0.9991; 0.6679 0.1645 0.2495; 0.8371 0.4111 0.2507; 0.6682 0.9990 0.5003; 0.8336 0.2477 0.5003; 0.6660 0.1657 0.7491; 0.8336 0.4155 0.7505; 0.6668 0.4957 0.9951; 0.8376 0.7530 0.9947; 0.8370 0.9222 0.2512; 0.6734 0.4963 0.5062; 0.8363 0.7521 0.5051; 0.6676 0.6667 0.7519; 0.8341 0.9186 0.7500", "Zn": "0.3324 0.0016 0.5022; 0.5015 0.4130 0.7544", "Hf": "0.3346 0.4979 0.4944; 0.6666 0.6679 0.2445", "N": "0.0007 0.0025 0.1891; 0.1653 0.2502 0.1887; 0.9987 0.1650 0.4405; 0.1527 0.4116 0.4363; 0.9998 0.0008 0.6911; 0.1662 0.2508 0.6915; 0.0001 0.1670 0.9398; 0.1659 0.4173 0.9446; 0.9981 0.5013 0.1904; 0.1648 0.7509 0.1894; 0.9993 0.6650 0.4426; 0.1555 0.9138 0.4362; 0.9997 0.4994 0.6923; 0.1651 0.7517 0.6917; 0.0004 0.6660 0.9400; 0.1647 0.9162 0.9427; 0.3311 0.0016 0.1894; 0.5007 0.2442 0.1899; 0.3324 0.1793 0.4362; 0.5165 0.4102 0.4351; 0.3318 0.9990 0.7046; 0.5003 0.2394 0.6868; 0.3325 0.1680 0.9415; 0.4979 0.4161 0.9570; 0.3331 0.5007 0.2005; 0.4882 0.7569 0.1848; 0.3337 0.6791 0.4378; 0.5114 0.9137 0.4366; 0.3217 0.5060 0.6946; 0.4995 0.7504 0.6953; 0.3314 0.6667 0.9432; 0.5010 0.9181 0.9416; 0.6681 0.9987 0.1895; 0.8347 0.2477 0.1901; 0.6702 0.1637 0.4391; 0.8345 0.4145 0.4403; 0.6680 0.9986 0.6911; 0.8333 0.2495 0.6906; 0.6671 0.1665 0.9404; 0.8345 0.4153 0.9407; 0.6701 0.4891 0.1872; 0.8459 0.7568 0.1868; 0.6670 0.6657 0.4492; 0.8341 0.9155 0.4412; 0.6767 0.5049 0.6917; 0.8343 0.7514 0.6944; 0.6671 0.6671 0.9481; 0.8339 0.9182 0.9401"}}, "run_times": ["one phase's search with PET-MAD, and its r²SCAN+rVV10 relaxations in our DFT code (96 atoms): 169 s on 4 vCPUs (AMD EPYC).", "one phase's search with PET-MAD, and its r²SCAN+rVV10 relaxations in our DFT code (96 atoms): 152 s on 8 vCPUs (AMD EPYC).", "r²SCAN+rVV10 relaxations and responses to fields and strains, for 1 phase, in our DFT code (96 atoms): 765 s on 8 vCPUs (AMD EPYC).", "the phases relaxed again in r²SCAN, in our DFT code, with steps from PET-MAD (96 atoms): 50 s on 4 vCPUs (AMD EPYC).", "r²SCAN relaxations and responses to fields and strains, for 1 phase, in our DFT code (96 atoms): 506 s on 8 vCPUs (AMD EPYC).", "the phases relaxed again in PBEsol, in our DFT code, with steps from PET-MAD (96 atoms): 34 s on 4 vCPUs (AMD EPYC).", "PBEsol relaxations and responses to fields and strains, for 1 phase, in our DFT code (96 atoms): 397 s on 8 vCPUs (AMD EPYC).", "the phases relaxed again in LDA, in our DFT code, with steps from PET-MAD (96 atoms): 46 s on 4 vCPUs (AMD EPYC).", "LDA relaxations and responses to fields and strains, for 1 phase, in our DFT code (96 atoms): 255 s on 8 vCPUs (AMD EPYC).", "HSE06 relaxations and responses to fields and strains, for 1 phase, in our DFT code (96 atoms): 123 s on one H200."]}